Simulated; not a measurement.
{"material": "amorphous Hf₀.₉Ti₀.₁O₂ on SiGe₃", "family": "amorphous insulators on silicon, germanium and other cubic channels", "design": {"channel": "SiGe3", "host": "Hf", "guest": "Ti", "share": 0.1, "nitrogen": 0}, "what": "one periodic stack of amorphous Hf₀.₉Ti₀.₁O₂ and SiGe₃(001), with two interfaces", "formula": "Hf36Ti4Ge64O96Si24", "method": "A stack is periodic, with two abrupt interfaces on SiGe₃(001), and has no native oxide, interlayer, hydrogen or fixed charge. The insulator has just enough extra anions to take the electrons of the faces' cut bonds. The channel is an unstrained, ordered cell of eight atoms, and not a random alloy. The insulator was melted and quenched between the faces by the learned potential PET-MAD, with every mass set to 25 u, under restraints that keep the channel whole, its back bonds free of anions, the anions apart and the film unpolarised. Then r²SCAN relaxed it for up to about eight steps at one k-point, with the channel's inner planes held, and lined up the two sides by the potentials at their atoms. The insulator's edges are medians over 6 cells of the glass alone, which PET-MAD quenched and r²SCAN relaxed. They are from PBE0 with 1/ε∞ of exact exchange, in one snapshot of PET-MAD's zero-point and 300 K vibrations. The channel's edges are HSE06's at r²SCAN's lattice, with the valence edge raised as spin–orbit coupling raises r²SCAN's. The code is our DFT code, but for the channel's lattice and spin–orbit shift and the glass's ε∞, which are VASP's.", "check_against_measurements": {"summary": "This method failed its check, against internal photoemission from one group on 12 channels and photoemission from seven groups on silicon. Between channels, a change in the insulator's conduction edge over the channel's valence edge was 0.68 eV off (root mean square), where 0.5 was allowed and predicting no change gives 0.70. A change of insulator was 0.69 eV off for electrons, against 0.64, and 0.87 for holes, against 0.92. Without silica, both were about twice as far off as predicting no change. Against internal photoemission, the conduction edges of insulators other than silica lay 0.5 eV too low on silicon, on average, and 0.5 eV too high on germanium. Barriers for holes were 0.7 eV too high on average, and Al₂O₃'s and HfO₂'s on silicon 0.9 to 2.3 eV too high. Nine of the alloy channels weren't compared, SiGe among them. The channel's gap, which the barrier for electrons subtracts, is unchecked, as are the density, the permittivity and the bonds.", "properties": {}}, "caveats": ["The potential feels no long-range field, and it sets where the ions near the interface end up, and so the interface's dipole. Melting eight pairs again in r²SCAN moved their mean barriers by up to 0.7 eV, and the standard errors leave that out.", "A stack has a gap if r²SCAN gives it over 0.3 eV at its one k-point. The others are averaged in, and the mean is unsound if they are the majority.", "By our own rule, a cell is partly crystallised if its cations' strongest Bragg peak is over half a perfect crystal's. Glassy ones have 0.15 to 0.4 of it, and some lie between.", "The hybrid's gaps of these glasses can miss those of real films by about 2 eV either way. Silica's is 9.9 eV against a measured 8.9 (Afanas'ev and Stesmans, 2000)."], "this_stack": {"electron_barrier_ev": 2.143, "hole_barrier_ev": 2.863, "r2scan_gap_at_one_k_point_ev": 0.707}, "mean_of_all_stacks": {"electron_barrier_ev": 2.162, "hole_barrier_ev": 2.843, "percent_with_a_gap": 100.0}, "partly_crystallised": false, "strongest_bragg_peak_of_the_cations": 0.265, "mean_atom_of_the_channel_faces": {"bonds_to_insulator_anions": 1.938, "bonds_to_insulator_cations": 0.0, "bonds_along_the_face": 0.0, "share_with_under_four_bonds": 0.125}, "largest_force_left_ev_angstrom": 0.388, "quench_ps": 13.8, "structure_from_learned_potential": {"lattice_angstrom": [[11.229, 0.0, 0.0], [0.0, 11.229, 0.0], [0.0, 0.0, 31.381]], "sites_fractional": [["Ge", 0.0181, 0.0313, 0.4456], ["Ge", 0.2304, 0.2393, 0.4381], ["Ge", 0.987, 0.4673, 0.4453], ["Ge", 0.2798, 0.7453, 0.4499], ["Ge", 0.4553, 0.9937, 0.4559], ["Ge", 0.7683, 0.2652, 0.4344], ["Ge", 0.5291, 0.5184, 0.451], ["Ge", 0.7452, 0.7381, 0.4503], ["Ge", 0.3683, 0.1161, 0.399], ["Ge", 0.3886, 0.6225, 0.4002], ["Ge", 0.8814, 0.1222, 0.3947], ["Ge", 0.8753, 0.6202, 0.4039], ["Si", 0.1252, 0.3793, 0.396], ["Si", 0.1301, 0.8699, 0.4082], ["Si", 0.6241, 0.3827, 0.3995], ["Si", 0.6242, 0.8884, 0.4108], ["Si", 0.2428, 0.9907, 0.3583], ["Si", 0.2543, 0.5035, 0.3577], ["Si", 0.7451, 0.9957, 0.3594], ["Si", 0.7506, 0.5017, 0.3576], ["Ge", 0.0041, 0.2535, 0.354], ["Ge", 0.0027, 0.7516, 0.3613], ["Ge", 0.4993, 0.2499, 0.3589], ["Ge", 0.5106, 0.7611, 0.36], ["Ge", 0.1264, 0.1236, 0.3131], ["Ge", 0.3736, 0.3764, 0.3131], ["Ge", 0.1264, 0.6236, 0.3131], ["Ge", 0.3736, 0.8764, 0.3131], ["Ge", 0.6264, 0.1236, 0.3131], ["Ge", 0.8736, 0.3764, 0.3131], ["Ge", 0.6264, 0.6236, 0.3131], ["Ge", 0.8736, 0.8764, 0.3131], ["Ge", 0.0014, 0.9986, 0.2674], ["Ge", 0.2486, 0.2514, 0.2674], ["Ge", 0.0014, 0.4986, 0.2674], ["Ge", 0.2486, 0.7514, 0.2674], ["Ge", 0.5014, 0.9986, 0.2674], ["Ge", 0.7486, 0.2514, 0.2674], ["Ge", 0.5014, 0.4986, 0.2674], ["Ge", 0.7486, 0.7514, 0.2674], ["Ge", 0.3736, 0.1236, 0.2226], ["Ge", 0.3736, 0.6236, 0.2226], ["Ge", 0.8736, 0.1236, 0.2226], ["Ge", 0.8736, 0.6236, 0.2226], ["Si", 0.1264, 0.3764, 0.2226], ["Si", 0.1264, 0.8764, 0.2226], ["Si", 0.6264, 0.3764, 0.2226], ["Si", 0.6264, 0.8764, 0.2226], ["Si", 0.2486, 0.9986, 0.1789], ["Si", 0.2486, 0.4986, 0.1789], ["Si", 0.7486, 0.9986, 0.1789], ["Si", 0.7486, 0.4986, 0.1789], ["Ge", 0.0014, 0.2514, 0.1789], ["Ge", 0.0014, 0.7514, 0.1789], ["Ge", 0.5014, 0.2514, 0.1789], ["Ge", 0.5014, 0.7514, 0.1789], ["Ge", 0.1264, 0.1236, 0.1342], ["Ge", 0.3736, 0.3764, 0.1342], ["Ge", 0.1264, 0.6236, 0.1342], ["Ge", 0.3736, 0.8764, 0.1342], ["Ge", 0.6264, 0.1236, 0.1342], ["Ge", 0.8736, 0.3764, 0.1342], ["Ge", 0.6264, 0.6236, 0.1342], ["Ge", 0.8736, 0.8764, 0.1342], ["Ge", 1.0, 0.0046, 0.0869], ["Ge", 0.2436, 0.2539, 0.0872], ["Ge", 0.007, 0.4965, 0.089], ["Ge", 0.2482, 0.7484, 0.0866], ["Ge", 0.5016, 0.0039, 0.0894], ["Ge", 0.7463, 0.2521, 0.0848], ["Ge", 0.5001, 0.5032, 0.0852], ["Ge", 0.7532, 0.7445, 0.0892], ["Ge", 0.3661, 0.1197, 0.0441], ["Ge", 0.3705, 0.6252, 0.0378], ["Ge", 0.88, 0.1298, 0.0388], ["Ge", 0.8787, 0.614, 0.0453], ["Si", 0.1201, 0.3763, 0.0407], ["Si", 0.124, 0.8765, 0.0434], ["Si", 0.626, 0.3843, 0.0384], ["Si", 0.6359, 0.8803, 0.0493], ["Si", 0.2563, 0.9365, 0.9901], ["Si", 0.2594, 0.4786, 0.9944], ["Si", 0.7715, 0.9723, 0.0026], ["Si", 0.7777, 0.4859, 0.9963], ["Ge", 0.9868, 0.2693, 0.9874], ["Ge", 0.98, 0.7624, 0.9996], ["Ge", 0.4704, 0.2691, 0.9991], ["Ge", 0.4911, 0.7898, 0.0032], ["O", 0.3727, 0.8632, 0.4696], ["O", 0.5003, 0.2186, 0.9471], ["Hf", 0.6114, 0.331, 0.8163], ["Hf", 0.9045, 0.6784, 0.759], ["O", 0.644, 0.5626, 0.6797], ["O", 0.1977, 0.511, 0.738], ["O", 0.7773, 0.4091, 0.602], ["O", 0.8749, 0.3615, 0.4585], ["Hf", 0.1941, 0.5168, 0.5331], ["O", 0.2746, 0.181, 0.8833], ["O", 0.9565, 0.0454, 0.7146], ["O", 0.3349, 0.9348, 0.7885], ["O", 0.6386, 0.9043, 0.8798], ["O", 0.7315, 0.1105, 0.7509], ["O", 0.6352, 0.6299, 0.4663], ["O", 0.833, 0.7863, 0.4931], ["O", 0.5174, 0.2445, 0.767], ["O", 0.8259, 0.2821, 0.7017], ["O", 0.0915, 0.0602, 0.867], ["O", 0.4425, 0.2409, 0.5992], ["Hf", 0.1113, 0.1979, 0.8266], ["O", 0.3955, 0.9221, 0.004], ["Hf", 0.1718, 0.8664, 0.7707], ["O", 0.8274, 0.5259, 0.7264], ["Hf", 0.2352, 0.008, 0.9008], ["O", 0.043, 0.3295, 0.7194], ["O", 0.3912, 0.9394, 0.8842], ["O", 0.8099, 0.9873, 0.5637], ["O", 0.6916, 0.3684, 0.7537], ["O", 0.7373, 0.66, 0.787], ["O", 0.3005, 0.4081, 0.6542], ["O", 0.6994, 0.0242, 0.9626], ["Ti", 0.283, 0.266, 0.62], ["Hf", 0.632, 0.2164, 0.7173], ["O", 0.2409, 0.8337, 0.9533], ["O", 0.7592, 0.588, 0.96], ["O", 0.1458, 0.6221, 0.659], ["O", 0.9353, 0.2615, 0.5438], ["O", 0.5026, 0.1891, 0.8436], ["O", 0.0726, 0.0547, 0.6427], ["O", 0.1425, 0.8422, 0.8769], ["O", 0.8801, 0.1948, 0.6292], ["O", 0.1024, 0.2982, 0.6353], ["O", 0.0553, 0.5015, 0.5783], ["Hf", 0.4751, 0.4938, 0.6583], ["Hf", 0.8749, 0.0307, 0.774], ["O", 0.1249, 0.1392, 0.4617], ["O", 0.3761, 0.6343, 0.6751], ["Hf", 0.192, 0.7017, 0.9144], ["O", 0.5441, 0.4021, 0.8725], ["O", 0.3569, 0.377, 0.9803], ["Hf", 0.8218, 0.1425, 0.5262], ["O", 0.8173, 0.995, 0.8364], ["O", 0.6068, 0.0886, 0.6592], ["Hf", 0.4167, 0.1093, 0.7922], ["Hf", 0.3653, 0.584, 0.7427], ["O", 0.2052, 0.6646, 0.5709], ["Hf", 0.8514, 0.3517, 0.8834], ["O", 0.1344, 0.5861, 0.8661], ["O", 0.0838, 0.9404, 0.5562], ["Hf", 0.9539, 0.3622, 0.5949], ["O", 0.0134, 0.7124, 0.9455], ["Hf", 0.3817, 0.2377, 0.5317], ["O", 0.8357, 0.932, 0.6464], ["O", 0.1993, 0.5316, 0.9502], ["O", 0.1575, 0.898, 0.7093], ["O", 0.3095, 0.1641, 0.6644], ["Hf", 0.4489, 0.5553, 0.8548], ["Hf", 0.7568, 0.0695, 0.6217], ["O", 0.1587, 0.3787, 0.8272], ["Hf", 0.2658, 0.7846, 0.67], ["O", 0.8405, 0.8502, 0.7748], ["O", 0.9737, 0.481, 0.9121], ["Hf", 0.7735, 0.4401, 0.6673], ["O", 0.5282, 0.4905, 0.5998], ["O", 0.2426, 0.1379, 0.578], ["Hf", 0.6416, 0.5521, 0.7472], ["Hf", 0.9247, 0.8683, 0.5403], ["O", 0.2264, 0.0545, 0.9622], ["Hf", 0.8643, 0.6226, 0.9096], ["O", 0.7184, 0.1792, 0.4775], ["O", 0.258, 0.1684, 0.7911], ["O", 0.5615, 0.7054, 0.8527], ["O", 0.5492, 0.4939, 0.8018], ["O", 0.4656, 0.0543, 0.7296], ["O", 0.9455, 0.7482, 0.7043], ["Hf", 0.5993, 0.3351, 0.5862], ["O", 0.0784, 0.715, 0.7848], ["O", 0.6975, 0.1785, 0.5723], ["Hf", 0.7067, 0.8172, 0.8238], ["O", 0.7492, 0.2147, 0.8964], ["O", 0.326, 0.4282, 0.886], ["Hf", 0.9934, 0.1935, 0.6792], ["O", 0.6145, 0.3322, 0.662], ["O", 0.3023, 0.312, 0.4798], ["O", 0.4773, 0.4615, 0.7234], ["O", 0.9306, 0.0166, 0.4926], ["O", 0.9076, 0.9813, 0.9128], ["O", 0.9663, 0.1992, 0.7877], ["Hf", 0.4245, 0.2759, 0.8948], ["Hf", 0.9767, 0.9112, 0.8619], ["Ti", 0.1704, 0.0004, 0.5996], ["O", 0.8651, 0.7601, 0.8646], ["O", 0.5289, 0.7806, 0.9487], ["O", 0.9481, 0.7323, 0.5785], ["O", 0.2565, 0.6358, 0.4881], ["O", 0.7731, 0.5097, 0.8764], ["O", 0.0199, 0.2853, 0.8769], ["Hf", 0.9893, 0.8969, 0.6742], ["O", 0.2725, 0.3731, 0.5609], ["Hf", 0.1394, 0.4206, 0.893], ["O", 0.0612, 0.4864, 0.4928], ["Ti", 0.0791, 0.6634, 0.6038], ["O", 0.9521, 0.4618, 0.654], ["Hf", 0.1416, 0.5414, 0.8011], ["Ti", 0.4956, 0.8165, 0.8941], ["Hf", 0.4306, 0.0371, 0.6652], ["O", 0.5878, 0.9086, 0.79], ["O", 0.3108, 0.9334, 0.6278], ["O", 0.2977, 0.7548, 0.7391], ["O", 0.0432, 0.964, 0.7976], ["Hf", 0.748, 0.0401, 0.9017], ["O", 0.8522, 0.3722, 0.9779], ["O", 0.4363, 0.8659, 0.6856], ["O", 0.363, 0.6847, 0.8926], ["Hf", 0.462, 0.8587, 0.7493], ["O", 0.5188, 0.6891, 0.75], ["O", 0.4403, 0.0875, 0.5002], ["O", 0.9691, 0.5064, 0.7867], ["Hf", 0.8845, 0.359, 0.7619], ["O", 0.8585, 0.8622, 0.9891], ["O", 0.1122, 0.8251, 0.632], ["O", 0.5289, 0.3296, 0.5285], ["O", 0.7955, 0.3312, 0.8215], ["Hf", 0.1297, 0.451, 0.6787], ["O", 0.3258, 0.5795, 0.8069]]}, "structure_after_r2scan": {"lattice_angstrom": [[11.229, 0.0, 0.0], [0.0, 11.229, 0.0], [0.0, 0.0, 31.381]], "sites_fractional": [["Ge", 0.0126, 0.0335, 0.4466], ["Ge", 0.2212, 0.2422, 0.4421], ["Ge", 0.9828, 0.4724, 0.4456], ["Ge", 0.2704, 0.7471, 0.4536], ["Ge", 0.4477, 0.9906, 0.4569], ["Ge", 0.7699, 0.2692, 0.4365], ["Ge", 0.5357, 0.5437, 0.4336], ["Ge", 0.7433, 0.7426, 0.449], ["Ge", 0.3614, 0.1199, 0.4023], ["Ge", 0.3678, 0.6328, 0.3985], ["Ge", 0.8781, 0.1254, 0.3957], ["Ge", 0.8735, 0.6226, 0.4038], ["Si", 0.1209, 0.38, 0.3983], ["Si", 0.1243, 0.8723, 0.4107], ["Si", 0.6262, 0.3773, 0.3986], ["Si", 0.6219, 0.8916, 0.4119], ["Si", 0.242, 0.9919, 0.3594], ["Si", 0.2492, 0.4984, 0.3567], ["Si", 0.7445, 0.9964, 0.3592], ["Si", 0.7517, 0.5033, 0.3568], ["Ge", 0.004, 0.2535, 0.3544], ["Ge", 0.0032, 0.7529, 0.361], ["Ge", 0.4952, 0.2468, 0.3588], ["Ge", 0.512, 0.762, 0.3599], ["Ge", 0.1264, 0.1236, 0.3131], ["Ge", 0.3736, 0.3764, 0.3131], ["Ge", 0.1264, 0.6236, 0.3131], ["Ge", 0.3736, 0.8764, 0.3131], ["Ge", 0.6264, 0.1236, 0.3131], ["Ge", 0.8736, 0.3764, 0.3131], ["Ge", 0.6264, 0.6236, 0.3131], ["Ge", 0.8736, 0.8764, 0.3131], ["Ge", 0.0014, 0.9986, 0.2674], ["Ge", 0.2486, 0.2514, 0.2674], ["Ge", 0.0014, 0.4986, 0.2674], ["Ge", 0.2486, 0.7514, 0.2674], ["Ge", 0.5014, 0.9986, 0.2674], ["Ge", 0.7486, 0.2514, 0.2674], ["Ge", 0.5014, 0.4986, 0.2674], ["Ge", 0.7486, 0.7514, 0.2674], ["Ge", 0.3736, 0.1236, 0.2226], ["Ge", 0.3736, 0.6236, 0.2226], ["Ge", 0.8736, 0.1236, 0.2226], ["Ge", 0.8736, 0.6236, 0.2226], ["Si", 0.1264, 0.3764, 0.2226], ["Si", 0.1264, 0.8764, 0.2226], ["Si", 0.6264, 0.3764, 0.2226], ["Si", 0.6264, 0.8764, 0.2226], ["Si", 0.2486, 0.9986, 0.1789], ["Si", 0.2486, 0.4986, 0.1789], ["Si", 0.7486, 0.9986, 0.1789], ["Si", 0.7486, 0.4986, 0.1789], ["Ge", 0.0014, 0.2514, 0.1789], ["Ge", 0.0014, 0.7514, 0.1789], ["Ge", 0.5014, 0.2514, 0.1789], ["Ge", 0.5014, 0.7514, 0.1789], ["Ge", 0.1264, 0.1236, 0.1342], ["Ge", 0.3736, 0.3764, 0.1342], ["Ge", 0.1264, 0.6236, 0.1342], ["Ge", 0.3736, 0.8764, 0.1342], ["Ge", 0.6264, 0.1236, 0.1342], ["Ge", 0.8736, 0.3764, 0.1342], ["Ge", 0.6264, 0.6236, 0.1342], ["Ge", 0.8736, 0.8764, 0.1342], ["Ge", 0.9932, 0.009, 0.0886], ["Ge", 0.2448, 0.2443, 0.0848], ["Ge", 0.0101, 0.4936, 0.0896], ["Ge", 0.2443, 0.75, 0.0878], ["Ge", 0.5097, 0.9964, 0.0921], ["Ge", 0.7458, 0.2529, 0.0849], ["Ge", 0.4963, 0.5076, 0.0855], ["Ge", 0.7528, 0.7432, 0.0895], ["Ge", 0.3932, 0.1127, 0.043], ["Ge", 0.3643, 0.631, 0.0373], ["Ge", 0.8804, 0.1347, 0.0387], ["Ge", 0.8785, 0.6118, 0.0466], ["Si", 0.1185, 0.3711, 0.0402], ["Si", 0.1109, 0.875, 0.0476], ["Si", 0.6238, 0.388, 0.0397], ["Si", 0.6386, 0.8812, 0.0488], ["Si", 0.2356, 0.9277, 0.9934], ["Si", 0.2567, 0.4783, 0.9957], ["Si", 0.7725, 0.9776, 0.0032], ["Si", 0.7756, 0.4881, 0.998], ["Ge", 0.9854, 0.2718, 0.9855], ["Ge", 0.9741, 0.7631, 0.0027], ["Ge", 0.4769, 0.2745, 0.9975], ["Ge", 0.48, 0.8049, 0.0062], ["O", 0.3776, 0.8533, 0.4714], ["O", 0.5013, 0.2281, 0.945], ["Hf", 0.6005, 0.3456, 0.8145], ["Hf", 0.8969, 0.6874, 0.7606], ["O", 0.6336, 0.5705, 0.6786], ["O", 0.1867, 0.5247, 0.7388], ["O", 0.7629, 0.405, 0.6035], ["O", 0.8724, 0.3675, 0.4613], ["Hf", 0.1914, 0.51, 0.5331], ["O", 0.2575, 0.2132, 0.8924], ["O", 0.9428, 0.0487, 0.7145], ["O", 0.328, 0.9527, 0.7852], ["O", 0.6284, 0.9175, 0.8808], ["O", 0.7198, 0.1253, 0.7558], ["O", 0.6268, 0.6334, 0.4648], ["O", 0.8264, 0.7797, 0.494], ["O", 0.5033, 0.2648, 0.766], ["O", 0.8147, 0.288, 0.7024], ["O", 0.0878, 0.0737, 0.864], ["O", 0.4325, 0.2123, 0.6069], ["Hf", 0.0944, 0.2128, 0.8239], ["O", 0.3729, 0.9574, 0.0112], ["Hf", 0.1642, 0.8799, 0.7685], ["O", 0.8179, 0.5373, 0.7266], ["Hf", 0.2255, 0.0356, 0.901], ["O", 0.0311, 0.3363, 0.721], ["O", 0.3776, 0.9555, 0.8868], ["O", 0.8066, 0.9849, 0.565], ["O", 0.6803, 0.3819, 0.7528], ["O", 0.7269, 0.6712, 0.7874], ["O", 0.2904, 0.4124, 0.6577], ["O", 0.7008, 0.0311, 0.9633], ["Ti", 0.264, 0.2755, 0.6227], ["Hf", 0.6184, 0.218, 0.7175], ["O", 0.2504, 0.8035, 0.9679], ["O", 0.7568, 0.5924, 0.9626], ["O", 0.1294, 0.6218, 0.6578], ["O", 0.9288, 0.2582, 0.5458], ["O", 0.4844, 0.2039, 0.8424], ["O", 0.0579, 0.0575, 0.6414], ["O", 0.1353, 0.8601, 0.8877], ["O", 0.8699, 0.1962, 0.6311], ["O", 0.0919, 0.3017, 0.6368], ["O", 0.0482, 0.4986, 0.5782], ["Hf", 0.4655, 0.5043, 0.6587], ["Hf", 0.8642, 0.0387, 0.7744], ["O", 0.1181, 0.1391, 0.4652], ["O", 0.3653, 0.6482, 0.6729], ["Hf", 0.1882, 0.7082, 0.9179], ["O", 0.5403, 0.4164, 0.8721], ["O", 0.357, 0.3784, 0.9817], ["Hf", 0.8152, 0.1405, 0.5273], ["O", 0.8107, 0.0023, 0.8377], ["O", 0.6071, 0.0984, 0.6604], ["Hf", 0.4053, 0.128, 0.789], ["Hf", 0.3534, 0.6007, 0.7423], ["O", 0.1999, 0.6594, 0.5693], ["Hf", 0.8422, 0.3629, 0.8835], ["O", 0.1302, 0.5958, 0.8684], ["O", 0.0773, 0.9374, 0.5545], ["Hf", 0.9407, 0.3638, 0.5956], ["O", 0.0115, 0.714, 0.9491], ["Hf", 0.3617, 0.223, 0.5355], ["O", 0.8252, 0.9277, 0.6476], ["O", 0.196, 0.5302, 0.9516], ["O", 0.1493, 0.9122, 0.7076], ["O", 0.285, 0.1691, 0.6683], ["Hf", 0.442, 0.5704, 0.8543], ["Hf", 0.7513, 0.0675, 0.6225], ["O", 0.1517, 0.3905, 0.8274], ["Hf", 0.2643, 0.8029, 0.6684], ["O", 0.8338, 0.8584, 0.7767], ["O", 0.9691, 0.4877, 0.9122], ["Hf", 0.7615, 0.4439, 0.6679], ["O", 0.5121, 0.4805, 0.6002], ["O", 0.2273, 0.1414, 0.5784], ["Hf", 0.6311, 0.5663, 0.7463], ["Hf", 0.9172, 0.8663, 0.54], ["O", 0.1972, 0.0364, 0.9628], ["Hf", 0.8615, 0.6306, 0.9117], ["O", 0.7142, 0.1861, 0.4795], ["O", 0.2464, 0.1838, 0.792], ["O", 0.5534, 0.7205, 0.8542], ["O", 0.5404, 0.5095, 0.8016], ["O", 0.4655, 0.0779, 0.7266], ["O", 0.9442, 0.7572, 0.707], ["Hf", 0.5835, 0.3222, 0.5908], ["O", 0.0733, 0.729, 0.7869], ["O", 0.6899, 0.1745, 0.5734], ["Hf", 0.6974, 0.8277, 0.8246], ["O", 0.7426, 0.2235, 0.8965], ["O", 0.323, 0.4463, 0.8853], ["Hf", 0.9819, 0.1981, 0.6808], ["O", 0.5974, 0.3398, 0.6644], ["O", 0.2789, 0.3141, 0.4877], ["O", 0.4652, 0.4783, 0.7239], ["O", 0.9212, 0.0144, 0.493], ["O", 0.9052, 0.9929, 0.9128], ["O", 0.9505, 0.2084, 0.7869], ["Hf", 0.4205, 0.2938, 0.8944], ["Hf", 0.973, 0.9198, 0.8627], ["Ti", 0.1569, 0.0023, 0.5987], ["O", 0.8621, 0.7693, 0.8668], ["O", 0.5119, 0.8105, 0.9517], ["O", 0.9412, 0.7337, 0.5799], ["O", 0.2663, 0.6253, 0.4888], ["O", 0.7661, 0.5222, 0.8788], ["O", 0.0081, 0.2954, 0.8746], ["Hf", 0.9819, 0.9006, 0.6729], ["O", 0.2678, 0.3703, 0.5687], ["Hf", 0.1354, 0.4244, 0.8933], ["O", 0.0553, 0.499, 0.4934], ["Ti", 0.0735, 0.6615, 0.6027], ["O", 0.9391, 0.4609, 0.6547], ["Hf", 0.1334, 0.5553, 0.8029], ["Ti", 0.4837, 0.8327, 0.8953], ["Hf", 0.4191, 0.0629, 0.6589], ["O", 0.5824, 0.9172, 0.789], ["O", 0.3036, 0.9464, 0.6249], ["O", 0.292, 0.7717, 0.7372], ["O", 0.0358, 0.9739, 0.7971], ["Hf", 0.7439, 0.0493, 0.9018], ["O", 0.8489, 0.3749, 0.9789], ["O", 0.4267, 0.8897, 0.6834], ["O", 0.3578, 0.7002, 0.8936], ["Hf", 0.4571, 0.8765, 0.7466], ["O", 0.5096, 0.7051, 0.7482], ["O", 0.4222, 0.0795, 0.5025], ["O", 0.9614, 0.5176, 0.7875], ["Hf", 0.8708, 0.3718, 0.7618], ["O", 0.8566, 0.8652, 0.9899], ["O", 0.1093, 0.8294, 0.6312], ["O", 0.5092, 0.3128, 0.5345], ["O", 0.7842, 0.347, 0.8215], ["Hf", 0.119, 0.457, 0.6807], ["O", 0.3177, 0.597, 0.8068]]}, "definitions": "The barrier for holes is the channel's valence edge less the insulator's, and that for electrons is the insulator's conduction edge less the channel's. By our own rule, the glass's valence edge passes over one filled level for every 20 anions, which in oxides usually puts it 0.2 to 0.7 eV under the highest, and with nitrogen can put it further. Its conduction edge passes over up to as many empty levels that are spread over fewer than ten atoms.", "run_times": ["r²SCAN and HSE06 on the channel's crystal in our DFT code (8 atoms): 227 s on 16 vCPUs (AMD EPYC).", "melt, quench and vibrations of the glass with PET-MAD, 6 runs (99 atoms): 1,401 to 1,451 s each on 4 vCPUs (AMD EPYC).", "r²SCAN relaxation of the glass in our DFT code, 6 runs (99 atoms): 182 to 562 s each on 16 vCPUs (AMD EPYC).", "levels of the glass in our DFT code, once with HSE06 and twice with dielectric-dependent PBE0, 6 runs (99 atoms): 435 to 839 s each on 16 vCPUs (AMD EPYC, Intel Xeon).", "melt and quench of the insulator on the channel with PET-MAD, 10 runs (224 atoms): 720 to 3,553 s each on 16 vCPUs (AMD EPYC, Intel Xeon).", "r²SCAN relaxation of the stack in our DFT code, 10 runs (224 atoms): 289 to 1,115 s each on 16 vCPUs (AMD EPYC, Intel Xeon)."]}